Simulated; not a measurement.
{"formula": "Sc2MgSn", "space_group": "P4/mmm", "property": "relaxed structure and formation energy", "method": {"name": "r²SCAN", "program": "dft", "known_error": "On alloys and other crystals with few anions or none in our tests, it missed measured formation enthalpies by 0.05 eV per atom and volumes by 1.5% on average. Its competing phases and elements may have used any of our builds. Put on one zero, their energies agreed within 0.13 meV per atom in nine of ten, but about one magnetic run in fifty ended in another state."}, "notes": ["A learned potential took the relaxation's first steps, and DFT finished it. No distortion of lower symmetry was looked for, except any that an order of spins or orbitals brings, so the crystal may be unstable against one.", "The values with spin–orbit coupling rest on a further run, with no atom moved and the spins started along c. All the others leave it out.", "The hull is built from a list of measured and predicted phases of these elements, in the same method. Most of those were relaxed by a learned potential and then loosely by DFT, which in a few left the potential's cell as it was.", "In our tests the cohesive energies of 22 transition metals missed by 0.4 eV per atom on average, and a compound carries its elements' errors in proportion.", "The states at the Fermi level are averaged over about 0.1 eV.", "The formation energy is relative to hcp Sc (ferromagnetic in r²SCAN, unlike the real metal; the moments lower that metal by about 40 meV per Sc atom), hcp Mg and grey Sn.", "Our list of phases has no other structure of this formula, so none was compared.", "r²SCAN puts grey tin, the reference for Sn, about 0.1 eV per atom too far below white tin, the metal (against the real difference in Mehl et al., arXiv:2010.07168). So a metal's formation energy can be about 0.1 eV too high for each Sn atom, as our fit to measured intermetallics also finds, with a wide scatter. That changes its energy above the hull only where elemental Sn is a competing phase.", "r²SCAN can give a metal moments that are too large, or that the real one lacks, and can choose the wrong order."], "structure": {"cell": {"a": 4.525, "c": 4.356}, "sites": [["Sc", "2e", 0, 0.5, 0.5], ["Mg", "1a", 0, 0, 0], ["Sn", "1c", 0.5, 0.5, 0]], "relaxed_in": "r²SCAN", "before_relaxation": {"source": "a calculated one from the Alexandria database", "space_group": "P4/mmm", "cell": {"a": 4.54, "c": 4.331}, "sites": [["Sc", "2e", 0, 0.5, 0.5], ["Mg", "1a", 0, 0, 0], ["Sn", "1c", 0.5, 0.5, 0]]}}, "values": {"formation_energy_eV_per_atom": -0.473, "energy_above_hull_meV_per_atom": 40, "cohesive_energy_eV_per_atom": 3.73, "band_gap_eV": 0.0, "states_at_fermi_level_per_eV_per_atom": 0.56, "unenhanced_sommerfeld_coefficient_mJ_per_K2_per_mol_of_atoms": 1.31, "density_g_per_cm3": 4.34, "volume_Å3_per_atom": 22.3, "magnetic_order": "antiferromagnetic", "kind_of_order_is_decided_in_this_method": true, "net_moment_μB_per_formula_unit": 0.0, "formation_energy_with_spin_orbit_eV_per_atom": -0.473, "band_gap_with_spin_orbit_eV": 0.0, "states_at_fermi_level_with_spin_orbit_per_eV_per_atom": 0.56, "dimensions_of_bonding": 3, "is_polar": false, "nearest_neighbours_Å": {"Sc–Mg": 3.14, "Sc–Sn": 3.14}, "neighbours": {"Sc": "4 Mg at 3.14 Å, 4 Sn at 3.14 Å and 4 Sc at 3.20 Å [cuboctahedron]", "Mg": "8 Sc at 3.14 Å and 4 Sn at 3.20 Å [cuboctahedron]", "Sn": "8 Sc at 3.14 Å and 4 Mg at 3.20 Å [cuboctahedron]"}, "lowest_mixture_of_other_formulas": [{"formula": "Sc5Sn3", "space_group": "P6_3/mcm", "share_of_atoms": 0.667, "formation_energy_eV_per_atom": -0.753, "structure_is_from": "the Materials Project"}, {"formula": "ScMg3", "space_group": "P6_3/mmc", "share_of_atoms": 0.333, "formation_energy_eV_per_atom": -0.033, "structure_is_from": "the Materials Project"}], "energy_above_that_mixture_meV_per_atom": 40}, "run_times": {"relaxation_and_ground_state": ["The learned potential PET-MAD, first guess at the structure, which DFT may not use (4 atoms): 14 s on 4 vCPUs (AMD EPYC).", "r²SCAN single point, 13 runs: from 6 s (4 atoms, 360 k-points, light settings) to 30 s (16 atoms, 96 k-points, spin-polarised, light settings) on 4 vCPUs (Intel Xeon), summing to 3.7 min.", "r²SCAN single point, 3 runs (spin-polarised): from 9 s (8 atoms, 504 k-points) to 20 s (8 atoms, 1,210 k-points) on 16 vCPUs, summing to 39 s.", "r²SCAN relaxation (4 atoms, 384 k-points, spin-polarised, 4 steps): 23 s on 4 vCPUs (Intel Xeon).", "r²SCAN relaxation, 3 runs (spin-polarised): from 7 s (8 atoms, 192 k-points, 5 steps) to 27 s (8 atoms, 1,210 k-points, 4 steps) on 16 vCPUs, summing to 55 s.", "r²SCAN single point (4 atoms, 360 k-points, spin-polarised, light settings): 34 s on 4 vCPUs (Intel Xeon).", "r²SCAN single point with band energies (8 atoms, 1,210 k-points, bands at 126 k-points, spin-polarised): 11 s on 16 vCPUs (AMD EPYC).", "r²SCAN single point with density of states (8 atoms, 128 k-points, 1,024-point k-mesh for the density of states, spin-polarised): 7 s on 16 vCPUs (AMD EPYC).", "r²SCAN+SOC single point with density of states (8 atoms, 128 k-points, 1,024-point k-mesh for the density of states): 18 s on 16 vCPUs (AMD EPYC).", "Together these used 54 vCPU-minutes."]}}